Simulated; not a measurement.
{"formula": "K2TaO3F", "space_group": "I4mm", "property": "Bader charges", "method": {"name": "r²SCAN, with Bader's analysis of the density", "program": "our DFT code", "known_error": "In our tests on over 100 crystals, our DFT code's and VASP's mean charges of an element differed by 0.01 e in the median, and by about 0.3 e at most, in perchlorates, where our DFT code's match a calculation with all the electrons."}, "notes": ["Sites are numbered by element in the order of the structure's list, and are given only where an element's atoms differ by 0.05 e or more.", "A Bader charge is not an oxidation state: in a salt it's usually smaller, and in an alloy it also counts how the atoms share the space.", "Our own script averages the atoms' charges, and gives any maximum of the density on a bond between two like atoms of a non-metal or metalloid to those atoms.", "The values leave out spin–orbit coupling.", "The remaining notes are on the crystal's structure and ground state.", "The gap in r²SCAN is typically 20 to 30% too narrow, by our tests."], "values": {"mean_charges_e": {"K": 0.86, "Ta": 2.99, "O": -1.29, "F": -0.85}, "charges_of_unlike_sites_e": {"O1": -1.24, "O2": -1.31}, "mean_basin_volumes_Å3": {"K": 18.6, "Ta": 9.2, "O": 14.8, "F": 15.8}}, "structure": {"cell": {"a": 3.95, "c": 13.702}, "sites": [["K", "2a", 0, 0, 0], ["K", "2a", 0, 0, 0.3084], ["Ta", "2a", 0, 0, 0.6465], ["O", "2a", 0, 0, 0.513], ["O", "4b", 0, 0.5, 0.1631], ["F", "2a", 0, 0, 0.809]], "relaxed_in": "r²SCAN", "starting_structure": "a calculated one, made by putting other elements into a structure from the Materials Project or the Crystallography Open Database and relaxing it with the learned potential PET-OMat"}, "ground_state": {"method": "r²SCAN", "program": "our DFT code", "energy_above_hull_meV_per_atom": 4, "magnetic_order": "none"}, "run_times": {"this_property": ["Our DFT code, r²SCAN single point with Bader charges (7 atoms, 400 k-points): 22 s on 4 vCPUs (Intel Xeon)."]}}